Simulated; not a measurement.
{"formula": "CuPO3F·2H2O", "space_group": "P2_1/c", "property": "Bader charges", "method": {"name": "r²SCAN+U+rVV10 (U = 3 eV on Cu), with Bader's analysis of the density", "program": "our DFT code", "known_error": "In our tests on over 100 crystals, our DFT code's and VASP's mean charges of an element differed by 0.01 e in the median, and by about 0.3 e at most, in perchlorates, where our DFT code's match a calculation with all the electrons."}, "notes": ["Sites are numbered by element in the order of the structure's list, and are given only where an element's atoms differ by 0.05 e or more.", "A Bader charge is not an oxidation state: in a salt it's usually smaller, and in an alloy it also counts how the atoms share the space.", "Our own script averages the atoms' charges, and gives any maximum of the density on a bond between two like atoms of a non-metal or metalloid to those atoms.", "The remaining notes are on the crystal's structure and ground state.", "In our tests on ten oxides and oxychlorides of divalent Cu, the gap in r²SCAN with a U missed measured ones by 0.4 eV on average, and was from 1.0 too narrow to 0.4 too wide.", "r²SCAN+U+rVV10 can choose the wrong magnetic order, or give one to a crystal that really has none."], "structure": {"cell": {"a": 7.501, "b": 7.678, "c": 9.071, "beta": 113.14}, "sites": [["Cu", "4e", 0.1124, 0.1842, 0.0482], ["H", "4e", 0.3088, 0.7376, 0.0253], ["H", "4e", 0.4111, -0.0075, 0.1159], ["H", "4e", 0.4442, 0.1715, 0.0417], ["H", "4e", 0.4971, 0.7197, 0.1841], ["P", "4e", 0.0456, 0.5052, 0.816], ["O", "4e", 0.0749, 0.5211, 0.6593], ["O", "4e", 0.0807, 0.676, 0.9068], ["O", "4e", 0.1581, 0.1464, 0.4134], ["O", "4e", 0.3914, 0.1213, 0.1169], ["O", "4e", 0.4387, 0.713, 0.585], ["F", "4e", 0.177, 0.5319, 0.2353]], "relaxed_in": "r²SCAN+U+rVV10 (U = 3 eV on Cu)", "starting_structure": "a measured one from the Crystallography Open Database"}, "values": {"mean_charges_e": {"Cu": 1.33, "H": 0.65, "P": 3.9, "O": -1.39, "F": -0.84}, "charges_of_unlike_sites_e": {"O1": -1.48, "O2": -1.5, "O3": -1.49, "O4": -1.25, "O5": -1.26}, "mean_basin_volumes_Å3": {"Cu": 10.2, "H": 1.6, "P": 2.8, "O": 16.0, "F": 15.6}}, "ground_state": {"method": "r²SCAN+U+rVV10", "program": "our DFT code", "energy_above_hull_meV_per_atom": 0, "magnetic_order": "antiferromagnetic"}, "notes_on_the_results": {"notes": ["The basins leave out 4% of the cell, where the density is under 0.001 electrons per bohr³."]}, "run_times": {"this_property": ["Our DFT code, r²SCAN+U+rVV10 single point with Bader charges (48 atoms, 90 k-points, spin-polarised): 2.8 min on 16 vCPUs (AMD EPYC)."]}}